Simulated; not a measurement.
{"formula": "ScHf2Zr5", "space_group": "I4/mmm", "property": "Bader charges", "method": {"name": "r²SCAN, with Bader's analysis of the density", "program": "our DFT code", "known_error": "In our tests on over 100 crystals, our DFT code's and VASP's mean charges of an element differed by 0.01 e in the median, and by about 0.3 e at most, in perchlorates, where our DFT code's match a calculation with all the electrons."}, "notes": ["Sites are numbered by element in the order of the structure's list, and are given only where an element's atoms differ by 0.05 e or more.", "A Bader charge is not an oxidation state: in a salt it's usually smaller, and in an alloy it also counts how the atoms share the space.", "Our own script averages the atoms' charges, and gives any maximum of the density on a bond between two like atoms of a non-metal or metalloid to those atoms.", "Electrons between the atoms, as in an electride, count as an atom's unless the density has a maximum there.", "The values leave out spin–orbit coupling."], "values": {"mean_charges_e": {"Sc": 1.18, "Hf": -0.74, "Zr": 0.06}, "charges_of_unlike_sites_e": {"Zr1": 0.15, "Zr2": 0.04}, "mean_basin_volumes_Å3": {"Sc": 13.4, "Hf": 28.2, "Zr": 23.0}}, "structure": {"cell": {"a": 6.412, "c": 8.998}, "sites": [["Sc", "2a", 0, 0, 0], ["Hf", "4c", 0, 0.5, 0], ["Zr", "2b", 0, 0, 0.5], ["Zr", "8f", 0.25, 0.25, 0.25]], "relaxed_in": "r²SCAN", "starting_structure": "a calculated one from the Alexandria database"}, "ground_state": {"method": "r²SCAN", "program": "our DFT code", "energy_above_hull_meV_per_atom": 106, "magnetic_order": "none"}, "run_times": {"this_property": ["Our DFT code, r²SCAN single point with Bader charges (8 atoms, 8×8×8 k-mesh): 35 s on 4 vCPUs (AMD EPYC)."]}}